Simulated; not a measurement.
{"material": "amorphous SiO₂/largely crystalline HfO₂ with an oxide layer of 50% Ge and 50% Sr", "family": "dipole layers between amorphous silica and largely crystalline hafnia", "design": {"dopant": "Ge", "codopant": "Sr", "share": 50}, "added_cations_1e14_per_cm2": {"Ge": 3.63, "Sr": 3.63}, "method": "Learned potentials made this structure. NEP89 quenched the two films, and PET-MAD relaxed them, and then, with every mass set to 25 u, melted the middle of the stack at 5000 K, held it at 3200 K for 4.5 ps, cooled it to 1400 K in 9 ps and then to 100 K, and relaxed it. r²SCAN at 500 eV (PAW, Γ point, dipole correction) then relaxed it for up to 12 steps, towards 0.12 eV/Å. Atoms tagged 0 stayed where the potentials put them, and those tagged 2 moved as one body. The undoped stacks' and crystalline oxides' values were calculated beforehand in the DFT code, with the same PAW files. A threshold shift is the vacuum step of a blank, which is the same stack with a layer of HfO₂, less this stack's.", "check_against_measurements": "This method missed its check: for six elements, differences between mean shifts were 0.32 V off, where 0.25 was allowed and predicting no change gives 0.44. That supports a large change's direction, and not its size. The other quantities are unchecked. No measured shift was compared for Ge. Measured with Sr alone, in other stacks: the most negative of five caps of unknown dose (Kirsch et al., Applied Physics Letters, 2008), whose shifts were 0.25 to 0.6 V in size (Sivasubramani et al., VLSI Symposium 2007).", "limits": "There is no silicon channel, gate metal or fixed charge, and the layer was put at the interface by hand. The potentials have no explicit long-range electrostatics. PET-MAD's energies favour large dipoles more than r²SCAN's do, so it probably exaggerates differences between layers. The slab's free faces can set its gap. The melt's height is fixed by an assumed volume for each oxide, which the added thickness mostly repeats.", "note": "This is one small glass. Its step scatters from glass to glass by 0.6 to 1.2 V, depending on the layer, so only the mean of many is a prediction. A state's shares are as the DFT code divides it among the atoms, and another division would give other shares.", "zero_of_the_shifts": "The blank only adds HfO₂ to HfO₂, which should shift nothing, yet its vacuum step lies 0.26 ± 0.05 V from that of the stack with no layer, for an unknown cause. So the zero of these shifts is unsure by about that much, and those from the blank were mostly more negative than the measured ones.", "threshold_shift_of_all_cells_V": {"mean": -0.64, "standard_error": 0.074, "cells": 128, "mean_from_the_stack_with_no_layer": -0.375}, "r2SCAN": {"vacuum_step_hafnia_less_silica_eV": -0.204, "slab_gap_eV": 3.738, "highest_filled_state_shares": {"O": 0.94, "Si": 0.0, "Hf": 0.06, "Ge": 0.0, "Sr": 0.01}, "lowest_empty_state_shares": {"O": 0.6, "Si": 0.09, "Hf": 0.08, "Ge": 0.2, "Sr": 0.03}, "threshold_shift_V": -1.404, "largest_force_left_eV_per_angstrom": 0.077, "dopants": {"Ge": {"effective_coordination_number": 4.28, "oxygen_bond_angstrom": 1.789, "share_of_its_oxygens_on_Si": 0.19, "share_of_its_oxygens_on_Hf": 0.69}, "Sr": {"effective_coordination_number": 5.03, "oxygen_bond_angstrom": 2.479, "share_of_its_oxygens_on_Si": 0.42, "share_of_its_oxygens_on_Hf": 0.53}}, "Si_O_Si_bridges": 43, "oxygens_on_one_Si": 10, "O_O_bonds": 0}, "structure_from_the_learned_potentials": {"cell_angstrom": [10.5, 10.5, 29.0], "elements": "O O O Si O Si O Si O O O Si Si O Si O Si O O Si O O O Si Si O O O Si Si O Si O Si O Si O Si O Si O O Si O Si O O O O Si O O O O O O O O O O Si O Si O Si O O O O O Si O Hf Hf O Hf O O O O O O Hf O Hf Hf O Hf O Hf O O O O O Hf Hf Hf O O Hf O Hf O O O O Hf Hf O O O Hf O O O Hf O O Hf O O O Hf O O O O O O Hf O Hf O O O Hf O O Hf O O Hf O Ge O Sr O O Sr Ge O O Ge O O Ge O O Sr O O Sr O", "tags": "11101001101000111110100100000011100101010110010010110101001111001000111022211212212212111122111211121212112121212212112221222121211121221212122111111111111111111111", "positions_angstrom": [[2.774, 5.98, 10.069], [7.881, 1.6, 14.245], [4.547, 0.319, 9.839], [3.048, 6.274, 8.454], [6.308, 6.597, 10.161], [3.704, 4.766, 5.989], [3.866, 1.414, 7.499], [6.764, 1.714, 13.139], [10.061, 9.257, 12.386], [5.513, 8.206, 5.374], [6.103, 4.582, 11.966], [8.765, 9.824, 6.307], [5.03, 0.634, 8.316], [2.208, 0.648, 5.55], [3.392, 10.015, 10.787], [6.1, 0.272, 12.723], [5.7, 7.544, 8.937], [7.635, 4.032, 16.072], [8.938, 1.746, 9.642], [8.962, 6.721, 6.498], [3.58, 8.433, 11.281], [8.94, 5.704, 7.778], [10.147, 10.12, 5.462], [2.508, 7.164, 11.259], [7.987, 1.631, 8.293], [7.657, 6.452, 5.527], [0.04, 3.918, 8.935], [5.44, 9.821, 7.425], [5.764, 9.775, 5.818], [8.961, 4.293, 8.574], [2.872, 0.583, 11.839], [7.278, 7.827, 10.705], [1.023, 1.487, 8.982], [3.611, 1.467, 5.899], [2.461, 5.691, 5.386], [5.113, 4.176, 13.226], [8.666, 0.412, 7.496], [9.926, 4.239, 13.702], [1.766, 6.825, 7.633], [0.996, 10.362, 9.031], [6.324, 6.992, 7.571], [8.089, 4.346, 10.004], [2.268, 5.06, 13.497], [6.371, 1.542, 8.366], [6.106, 6.777, 5.966], [0.809, 4.648, 12.896], [8.414, 3.063, 7.644], [5.112, 5.533, 5.563], [2.313, 9.742, 9.638], [1.471, 6.856, 6.024], [6.532, 8.837, 9.601], [10.238, 9.75, 9.812], [4.819, 0.511, 5.222], [2.166, 4.92, 15.092], [8.879, 8.308, 6.903], [7.377, 2.389, 11.768], [3.632, 4.993, 7.609], [3.628, 3.132, 5.576], [0.986, 7.616, 10.937], [0.488, 2.515, 11.25], [10.176, 8.591, 10.95], [7.147, 8.152, 12.272], [1.202, 9.896, 5.969], [1.726, 8.403, 5.489], [7.597, 3.986, 11.535], [1.096, 9.805, 7.573], [4.09, 7.516, 8.652], [7.354, 10.024, 5.49], [8.707, 4.52, 12.618], [3.481, 4.1, 12.801], [10.427, 2.44, 9.776], [10.402, 6.494, 5.756], [4.195, 9.477, 23.344], [9.451, 9.472, 23.356], [5.341, 0.724, 23.778], [8.662, 9.646, 19.815], [1.295, 0.164, 15.26], [0.415, 2.472, 21.959], [7.054, 0.615, 20.178], [5.667, 5.976, 21.959], [5.337, 4.226, 23.773], [1.658, 7.754, 20.017], [4.191, 5.973, 23.343], [8.197, 2.472, 21.773], [8.572, 2.235, 16.085], [1.532, 0.724, 22.241], [1.85, 5.966, 17.943], [0.502, 7.444, 18.136], [2.281, 3.194, 17.704], [5.808, 7.86, 18.45], [0.418, 9.473, 21.961], [8.192, 5.975, 21.772], [7.623, 2.3, 18.123], [9.883, 5.786, 17.401], [10.107, 3.004, 17.071], [1.527, 7.722, 22.237], [2.991, 5.876, 19.666], [6.093, 0.794, 18.415], [7.142, 4.233, 20.119], [2.901, 0.728, 23.716], [1.051, 4.351, 16.769], [0.094, 7.718, 23.771], [5.583, 6.917, 15.382], [5.337, 7.724, 23.774], [6.988, 7.652, 20.127], [4.67, 2.044, 18.626], [8.155, 0.724, 23.734], [2.904, 9.405, 19.555], [4.192, 2.473, 23.346], [2.258, 0.752, 20.005], [2.94, 5.97, 21.754], [5.072, 8.329, 14.054], [1.528, 4.222, 22.239], [2.946, 9.484, 21.756], [9.681, 0.785, 19.71], [5.672, 9.477, 21.964], [8.739, 2.624, 19.733], [6.657, 0.793, 16.421], [2.898, 4.225, 23.712], [9.449, 2.469, 23.356], [0.412, 5.971, 21.956], [7.39, 6.122, 17.912], [8.152, 7.724, 23.729], [6.783, 4.224, 22.255], [0.094, 4.221, 23.773], [1.769, 4.252, 20.21], [2.945, 2.471, 21.755], [9.231, 0.117, 16.523], [2.898, 7.726, 23.706], [9.661, 4.338, 19.676], [2.959, 2.712, 19.502], [4.861, 6.503, 17.186], [9.446, 5.97, 23.355], [9.522, 7.77, 19.427], [8.151, 4.223, 23.729], [8.201, 9.481, 21.773], [8.376, 5.84, 19.677], [0.098, 0.721, 23.776], [6.155, 8.581, 16.503], [6.787, 0.725, 22.258], [10.393, 8.205, 16.302], [5.671, 2.474, 21.965], [6.782, 7.725, 22.256], [7.781, 9.348, 14.578], [0.436, 9.899, 16.46], [5.511, 2.66, 13.618], [2.864, 2.742, 10.784], [7.569, 6.665, 15.273], [10.057, 2.825, 14.424], [0.52, 0.884, 13.138], [6.397, 9.232, 13.445], [9.796, 5.342, 14.926], [2.583, 6.501, 12.75], [8.441, 5.565, 16.346], [5.152, 5.214, 14.426], [4.725, 9.744, 18.64], [7.512, 9.758, 16.309], [8.881, 7.655, 10.525], [4.153, 7.566, 19.608], [5.74, 4.141, 17.771], [4.227, 4.415, 19.548], [7.506, 9.484, 18.183], [9.456, 7.626, 14.001], [1.39, 9.379, 17.977]]}, "structure_after_r2SCAN": {"cell_angstrom": [10.5, 10.5, 29.0], "elements": "O O O Si O Si O Si O O O Si Si O Si O Si O O Si O O O Si Si O O O Si Si O Si O Si O Si O Si O Si O O Si O Si O O O O Si O O O O O O O O O O Si O Si O Si O O O O O Si O Hf Hf O Hf O O O O O O Hf O Hf Hf O Hf O Hf O O O O O Hf Hf Hf O O Hf O Hf O O O O Hf Hf O O O Hf O O O Hf O O Hf O O O Hf O O O O O O Hf O Hf O O O Hf O O Hf O O Hf O Ge O Sr O O Sr Ge O O Ge O O Ge O O Sr O O Sr O", "tags": "11101001101000111110100100000011100101010110010010110101001111001000111022211212212212111122111211121212112121212212112221222121211121221212122111111111111111111111", "positions_angstrom": [[2.787, 5.972, 10.059], [7.821, 1.666, 14.137], [4.572, 0.328, 9.842], [3.048, 6.274, 8.454], [6.331, 6.595, 10.143], [3.704, 4.766, 5.989], [3.866, 1.414, 7.499], [6.713, 1.722, 13.026], [10.099, 9.224, 12.337], [5.513, 8.206, 5.374], [6.098, 4.63, 11.929], [8.765, 9.824, 6.307], [5.03, 0.634, 8.316], [2.208, 0.648, 5.55], [3.414, 10.024, 10.784], [6.113, 0.253, 12.607], [5.701, 7.539, 8.938], [7.654, 4.056, 15.951], [8.95, 1.752, 9.633], [8.962, 6.721, 6.498], [3.599, 8.437, 11.236], [8.94, 5.704, 7.778], [10.147, 10.12, 5.462], [2.514, 7.183, 11.216], [7.987, 1.631, 8.293], [7.657, 6.452, 5.527], [0.04, 3.918, 8.935], [5.44, 9.821, 7.425], [5.764, 9.775, 5.818], [8.961, 4.293, 8.574], [2.892, 0.579, 11.841], [7.312, 7.83, 10.656], [1.028, 1.512, 8.923], [3.611, 1.467, 5.899], [2.461, 5.691, 5.386], [5.094, 4.192, 13.164], [8.666, 0.412, 7.496], [9.932, 4.232, 13.608], [1.766, 6.825, 7.633], [1.015, 10.393, 9.017], [6.324, 6.992, 7.571], [8.064, 4.372, 9.965], [2.25, 5.092, 13.413], [6.371, 1.542, 8.366], [6.106, 6.777, 5.966], [0.804, 4.673, 12.796], [8.414, 3.063, 7.644], [5.112, 5.533, 5.563], [2.342, 9.796, 9.618], [1.471, 6.856, 6.024], [6.53, 8.839, 9.576], [10.257, 9.795, 9.799], [4.819, 0.511, 5.222], [2.161, 4.935, 14.999], [8.879, 8.308, 6.903], [7.303, 2.41, 11.653], [3.632, 4.993, 7.609], [3.628, 3.132, 5.576], [1.012, 7.634, 10.827], [0.541, 2.499, 11.211], [10.194, 8.593, 10.89], [7.211, 8.159, 12.218], [1.202, 9.896, 5.969], [1.726, 8.403, 5.489], [7.568, 4.005, 11.486], [1.096, 9.805, 7.573], [4.09, 7.516, 8.652], [7.354, 10.024, 5.49], [8.702, 4.515, 12.544], [3.472, 4.165, 12.711], [10.444, 2.441, 9.754], [10.402, 6.494, 5.756], [4.253, 9.53, 23.219], [9.51, 9.525, 23.231], [5.4, 0.777, 23.653], [8.706, 9.69, 19.696], [1.359, 0.16, 15.159], [0.474, 2.525, 21.835], [7.102, 0.671, 20.048], [5.725, 6.029, 21.834], [5.396, 4.28, 23.648], [1.704, 7.801, 19.892], [4.249, 6.026, 23.218], [8.256, 2.525, 21.648], [8.576, 2.261, 15.975], [1.591, 0.777, 22.117], [1.885, 6.014, 17.821], [0.545, 7.49, 18.036], [2.288, 3.223, 17.596], [5.84, 7.908, 18.346], [0.476, 9.527, 21.836], [8.251, 6.029, 21.648], [7.644, 2.337, 17.991], [9.905, 5.839, 17.298], [10.116, 3.049, 16.931], [1.586, 7.776, 22.113], [3.04, 5.923, 19.544], [6.12, 0.837, 18.293], [7.194, 4.28, 19.984], [2.96, 0.782, 23.592], [1.059, 4.396, 16.687], [0.153, 7.771, 23.646], [5.61, 6.93, 15.296], [5.395, 7.777, 23.65], [7.034, 7.705, 20.001], [4.709, 2.091, 18.512], [8.214, 0.777, 23.61], [2.953, 9.455, 19.439], [4.25, 2.526, 23.221], [2.309, 0.797, 19.893], [2.999, 6.023, 21.63], [5.101, 8.327, 13.945], [1.587, 4.275, 22.114], [3.005, 9.538, 21.631], [9.718, 0.826, 19.566], [5.731, 9.53, 21.84], [8.761, 2.664, 19.609], [6.677, 0.811, 16.298], [2.956, 4.278, 23.587], [9.508, 2.523, 23.231], [0.471, 6.024, 21.831], [7.431, 6.15, 17.795], [8.21, 7.778, 23.604], [6.841, 4.278, 22.13], [0.153, 4.274, 23.649], [1.814, 4.309, 20.078], [3.003, 2.525, 21.63], [9.271, 0.161, 16.398], [2.957, 7.779, 23.582], [9.703, 4.367, 19.537], [2.997, 2.755, 19.384], [4.885, 6.535, 17.092], [9.505, 6.023, 23.23], [9.564, 7.81, 19.324], [8.21, 4.276, 23.604], [8.26, 9.535, 21.648], [8.435, 5.882, 19.558], [0.157, 0.774, 23.651], [6.208, 8.592, 16.381], [6.845, 0.778, 22.134], [10.414, 8.251, 16.213], [5.73, 2.527, 21.84], [6.84, 7.778, 22.131], [7.832, 9.388, 14.476], [0.474, 9.941, 16.366], [5.417, 2.635, 13.458], [2.91, 2.716, 10.776], [7.592, 6.673, 15.151], [10.054, 2.8, 14.286], [0.565, 0.86, 13.068], [6.438, 9.238, 13.375], [9.82, 5.322, 14.84], [2.552, 6.555, 12.717], [8.458, 5.585, 16.248], [5.16, 5.183, 14.399], [4.769, 9.784, 18.522], [7.553, 9.789, 16.208], [8.908, 7.666, 10.429], [4.199, 7.618, 19.502], [5.794, 4.176, 17.694], [4.266, 4.458, 19.436], [7.546, 9.522, 18.065], [9.516, 7.628, 13.967], [1.43, 9.422, 17.868]]}, "run_times": ["melt and quench of 2 cells with the learned potential PET-MAD, 64 runs (164 atoms): 3,518 to 6,139 s each on 4 vCPUs (AMD EPYC).", "r²SCAN relaxation, 128 runs (164 atoms): 112 to 991 s each on 16 vCPUs (AMD EPYC, Intel Xeon).", "HSE06 single point, 4 runs (164 atoms): 433 to 729 s each on 16 vCPUs (AMD EPYC, Intel Xeon)."]}